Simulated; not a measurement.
{"formula": "CsH6I3", "space_group": "P-1", "property": "electric field gradients and quadrupole couplings", "method": {"name": "r²SCAN+rVV10", "program": "dft", "known_error": "In our tests on 74 crystals, 83 quadrupole couplings of various elements lay typically 10% from the measured ones, and within 25% four times in five, though small ones can be far off."}, "notes": ["The gradients are for atoms at rest. Vzz is the tensor's principal value of largest size. A coupling is the size of eQVzz/h, for the isotope's tabulated quadrupole moment Q (Stone, IAEA, INDC(NDS)-0833, 2021). A site's number counts its element's sites in the structure's order.", "Spin–orbit coupling is left out, which can move the gradients at and beside I. In our tests it moved some heavy elements' by next to nothing, and Bi's in Bi₂Se₃ by over half.", "Our tests had no ²H.", "The remaining notes are on the crystal's structure and ground state.", "The gap in r²SCAN+rVV10 is typically 20 to 30% too narrow, by our tests.", "With spin–orbit coupling a gap in r²SCAN+rVV10 is usually too narrow, so it needn't be nearer the real one than the gap without."], "caution": "Some of these results are doubtful; see the notes after them.", "structure": {"cell": {"a": 7.898, "b": 8.245, "c": 8.275, "alpha": 82.98, "beta": 86.87, "gamma": 86.93}, "sites": [["Cs", "1a", 0, 0, 0], ["Cs", "1h", 0.5, 0.5, 0.5], ["H", "2i", 0.0668, 0.4184, 0.2536], ["H", "2i", 0.1649, 0.7591, 0.4935], ["H", "2i", 0.2215, 0.8265, 0.461], ["H", "2i", 0.2761, 0.0356, 0.6728], ["H", "2i", 0.3331, 0.0026, 0.7395], ["H", "2i", 0.4329, 0.246, 0.081], ["I", "2i", 0.0907, 0.4269, 0.7668], ["I", "2i", 0.2503, 0.2096, 0.2902], ["I", "2i", 0.4107, 0.7344, 0.0744]], "relaxed_in": "r²SCAN+rVV10", "starting_structure": "a calculated one from the Alexandria database"}, "values": {"sites": {"Cs1": {"Vzz_1e21_V_per_m2": 4.28, "asymmetry": 0.4, "isotope": "133Cs", "quadrupole_coupling_size_MHz": 0.355, "highest_NQR_line_MHz": 0.075}, "Cs2": {"Vzz_1e21_V_per_m2": 4.36, "asymmetry": 0.4, "isotope": "133Cs", "quadrupole_coupling_size_MHz": 0.362, "highest_NQR_line_MHz": 0.076}, "H1": {"Vzz_1e21_V_per_m2": 0.73, "asymmetry": 0.03, "isotope": "2H", "quadrupole_coupling_size_MHz": 0.05, "highest_NQR_line_MHz": 0.038}, "H2": {"Vzz_1e21_V_per_m2": 3.16, "asymmetry": 0.02, "isotope": "2H", "quadrupole_coupling_size_MHz": 0.219, "highest_NQR_line_MHz": 0.165}, "H3": {"Vzz_1e21_V_per_m2": 3.16, "asymmetry": 0.01, "isotope": "2H", "quadrupole_coupling_size_MHz": 0.218, "highest_NQR_line_MHz": 0.164}, "H4": {"Vzz_1e21_V_per_m2": 3.16, "asymmetry": 0.01, "isotope": "2H", "quadrupole_coupling_size_MHz": 0.218, "highest_NQR_line_MHz": 0.164}, "H5": {"Vzz_1e21_V_per_m2": 3.16, "asymmetry": 0.02, "isotope": "2H", "quadrupole_coupling_size_MHz": 0.219, "highest_NQR_line_MHz": 0.165}, "H6": {"Vzz_1e21_V_per_m2": 0.73, "asymmetry": 0.03, "isotope": "2H", "quadrupole_coupling_size_MHz": 0.05, "highest_NQR_line_MHz": 0.038}, "I1": {"Vzz_1e21_V_per_m2": 68.3, "asymmetry": 0.12, "Vzz_axis": "towards a neighbouring H", "isotope": "127I", "quadrupole_coupling_size_MHz": 1136, "highest_NQR_line_MHz": 340}, "I2": {"Vzz_1e21_V_per_m2": -18.7, "asymmetry": 0.81, "Vzz_axis": "at 90° to the line to its nearest atom, an H", "isotope": "127I", "quadrupole_coupling_size_MHz": 311, "highest_NQR_line_MHz": 85.0}, "I3": {"Vzz_1e21_V_per_m2": 68.5, "asymmetry": 0.13, "Vzz_axis": "towards a neighbouring H", "isotope": "127I", "quadrupole_coupling_size_MHz": 1139, "highest_NQR_line_MHz": 341}}}, "ground_state": {"method": "r²SCAN+rVV10", "program": "dft", "energy_above_hull_meV_per_atom": 42, "magnetic_order": "none"}, "notes_on_the_results": {"notes": ["By Löwdin's projections, I1's p orbital along the axis of Vzz holds 1.35 electrons, and the two across it 1.92 each on average; I2's p orbital along the axis of Vzz holds 1.85 electrons, and the two across it 1.73 each on average; I3's p orbital along the axis of Vzz holds 1.35 electrons, and the two across it 1.92 each on average. These counts move charge from anions to cations, so they compare only between sites with like neighbours, and to about 0.03 electron. In our tests such counts followed large changes of a gradient, but not always those of about 10%.", "Where the asymmetry is near 1, Vzz's sign and axis say little.", "The remaining notes are on the crystal's structure and ground state.", "The crystal's structure is within 0.1 Å of space group C2/c."]}, "run_times": {"this_property": ["r²SCAN+rVV10 single point with electric field gradients (20 atoms, 90 k-points): 20 s on 16 vCPUs (Intel Xeon).", "r²SCAN+rVV10 single point (20 atoms, 90 k-points): 39 s on 16 vCPUs (Intel Xeon).", "Together these used 16 vCPU-minutes."]}}